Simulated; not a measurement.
{"formula": "BaCa2P2", "space_group": "P-3m1", "property": "relaxed structure and formation energy", "method": {"name": "r²SCAN+rVV10", "program": "dft", "known_error": "On compounds with a large volume per atom in our tests, it missed measured formation enthalpies by 0.06 eV per atom and volumes by 1.7% on average. Its competing phases and elements may have used any of our builds. Put on one zero, their energies agreed within 0.13 meV per atom in nine of ten, but about one magnetic run in fifty ended in another state."}, "notes": ["A learned potential took the relaxation's first steps, and DFT finished it. No distortion of lower symmetry was looked for, except any that an order of spins or orbitals brings, so the crystal may be unstable against one.", "The hull is built from a list of measured and predicted phases of these elements, in the same method. Most of those were relaxed by a learned potential and then loosely by DFT, which in a few left the potential's cell as it was.", "The formation energy is relative to bcc Ba, fcc Ca and black P (measured enthalpies usually start from red P or else from white P, which lies higher).", "Our list of phases has no other structure of this formula, so none was compared.", "The gap in r²SCAN+rVV10 is typically 20 to 30% too narrow, by our tests."], "structure": {"cell": {"a": 4.752, "c": 7.807}, "sites": [["Ba", "1a", 0, 0, 0], ["Ca", "2d", "1/3", "2/3", 0.3622], ["P", "2d", "1/3", "2/3", 0.7418]], "relaxed_in": "r²SCAN+rVV10", "before_relaxation": {"source": "a calculated one, made by putting other elements into a structure from the Materials Project or the Crystallography Open Database and relaxing it with the learned potential PET-OMat", "space_group": "P-3m1", "cell": {"a": 4.781, "c": 7.876}, "sites": [["Ba", "1a", 0, 0, 0], ["Ca", "2d", "1/3", "2/3", 0.3629], ["P", "2d", "1/3", "2/3", 0.7407]]}}, "values": {"formation_energy_eV_per_atom": -1.357, "energy_above_hull_meV_per_atom": 0, "cohesive_energy_eV_per_atom": 4.11, "band_gap_eV": 1.76, "gap_is_direct": false, "least_direct_gap_eV": 1.77, "density_g_per_cm3": 3.04, "volume_Å3_per_atom": 30.54, "magnetic_order": "none", "dimensions_of_bonding": 3, "is_polar": false, "nearest_neighbours_Å": {"Ca–P": 2.86, "Ba–P": 3.4}, "neighbours": {"Ba": "6 P at 3.40 Å [BaP₆ octahedron]", "Ca": "4 P (3 at 2.86 and 1 at 2.96 Å) [CaP₄ tetrahedron]", "P": "4 Ca (3 at 2.86 and 1 at 2.96 Å) and 3 Ba at 3.40 Å"}, "shortest_distances_of_other_pairs_Å": {"Ca–Ca": 3.49, "Ba–Ca": 3.94}, "lowest_mixture_of_other_formulas": [{"formula": "Ca3P2", "space_group": "C2/m", "share_of_atoms": 0.5, "formation_energy_eV_per_atom": -1.333, "structure_is_from": "OQMD"}, {"formula": "Ba2CaP2", "space_group": "P2_1/c", "share_of_atoms": 0.5, "formation_energy_eV_per_atom": -1.307, "structure_is_from": "Alexandria"}], "energy_above_that_mixture_meV_per_atom": -37}, "notes_on_the_results": {"notes": ["Through its 6 P, Ba shares edges with 6 Ba and 6 Ca, and corners with 12 Ca. Through its 4 P, Ca shares edges with 3 Ba and 3 Ca, and corners with 6 Ba and 6 Ca (Ca–P–Ca 112°).", "The relaxed crystal is itself among the listed phases, one built by analogy with a form of BaMg₂P₂.", "No moments survive from a start with parallel spins.", "The band gap is indirect, from Γ to M. The least direct gap lies at M."]}, "run_times": {"relaxation_and_ground_state": ["The learned potential PET-MAD, first guess at the structure, which DFT may not use (5 atoms): 15 s on 4 vCPUs (Intel Xeon).", "r²SCAN+rVV10 single point, 2 runs (5 atoms): 15 s (288 k-points) and 20 s (75 k-points, spin-polarised) on 4 vCPUs (AMD EPYC).", "r²SCAN+rVV10 relaxation (5 atoms, 75 k-points, 5 steps): 11 s on 4 vCPUs (Intel Xeon 6975P-C).", "r²SCAN+rVV10 single point with band energies, 2 runs (5 atoms, 75 k-points): 4 s (bands at 41 k-points) and 8 s (bands at 68 k-points) on 4 vCPUs.", "Together these used 4.9 vCPU-minutes."]}}